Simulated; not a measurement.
{"formula": "MnCoNiAl", "space_group": "F-43m", "property": "Bader charges", "method": {"name": "r²SCAN, with Bader's analysis of the density", "program": "our DFT code", "known_error": "In our tests on over 100 crystals, our DFT code's and VASP's mean charges of an element differed by 0.01 e in the median, and by about 0.3 e at most, in perchlorates, where our DFT code's match a calculation with all the electrons."}, "notes": ["A Bader charge is not an oxidation state: in a salt it's usually smaller, and in an alloy it also counts how the atoms share the space.", "Our own script averages the atoms' charges, and gives any maximum of the density on a bond between two like atoms of a non-metal or metalloid to those atoms.", "Electrons between the atoms, as in an electride, count as an atom's unless the density has a maximum there.", "The remaining notes are on the crystal's structure and ground state.", "r²SCAN can give a metal moments that are too large, or that the real one lacks, and can choose the wrong order."], "values": {"mean_charges_e": {"Mn": 0.49, "Co": -1.08, "Ni": -1.26, "Al": 1.84}, "mean_basin_volumes_Å3": {"Mn": 10.8, "Co": 15.1, "Ni": 15.4, "Al": 5.9}}, "structure": {"cell": {"a": 5.731}, "sites": [["Mn", "4a", 0, 0, 0], ["Co", "4c", 0.25, 0.25, 0.25], ["Ni", "4d", 0.75, 0.75, 0.75], ["Al", "4b", 0.5, 0.5, 0.5]], "relaxed_in": "r²SCAN", "starting_structure": "a calculated one from the Open Quantum Materials Database"}, "ground_state": {"method": "r²SCAN", "program": "our DFT code", "energy_above_hull_meV_per_atom": 0, "magnetic_order": "ferromagnetic"}, "run_times": {"this_property": ["Our DFT code, r²SCAN single point with Bader charges (4 atoms, 16×16×16 k-mesh, spin-polarised): 54 s on 4 vCPUs (AMD EPYC)."]}}